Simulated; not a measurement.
{"formula": "Cs2Pd(N3)4", "space_group": "P2_1/c", "property": "orbital make-up of the electronic states", "method": {"name": "r²SCAN, with Löwdin's projections of the states", "program": "our DFT code", "known_error": "In our tests on 61 crystals, our DFT code and VASP agreed within 0.05 eV on a centre and 1 point on a share nine times in ten, but another choice of orbitals often changes a share by 10 to 60% of itself, and typically moves a centre by 0.1 eV, or by 0.3 for an early metal's d and 0.7 for a metal's p."}, "notes": ["Our DFT code projects the states on free atoms' orbitals, made orthogonal by Löwdin's method, and our own script averages over energy, so counts and shares are approximate.", "A shell's centre is the mean energy of the middle 80% of its filled states, over all its element's atoms, and its marks are the means around their 10% and 90% points. Its count includes its share of the bonds, so a formally empty shell has one too.", "What a shell has below the lowest energy that is counted, as in the 2s bands of N, O and F, is left out, so its count can be short.", "Energies are from the valence-band top, and states are counted down to −12 eV, or −17 for Cs 5p. A shell may have gaps between its marks, so its centre is a mean and needn't be a level. Weight in a distant band can pull a mark far out, and the centre too.", "The shares of the highest filled and the lowest empty state are means over any states that are degenerate with them. Those within 0.3 eV can differ, since a flatter band nearby can outweigh that state.", "The rest of the states lies in shells that aren't named, such as most elements' outer s, or in no orbital, as between the atoms. Most metals' empty p shells aren't projected on, so their neighbours' counts and shares take in part of that weight.", "The empty d shell of Cs isn't projected on, so the other atoms' shares take in part of that weight.", "These states are calculated without spin–orbit coupling, which would split Cs 5p.", "The remaining notes are on the crystal's structure and ground state.", "r²SCAN makes azides too stable beside N₂. So an azide can seem stable though the real one would release energy by giving off N₂.", "The gap in r²SCAN is typically 20 to 30% too narrow, by our tests."], "values": {"filled_shells": {"Cs 5p": {"electrons_per_atom": 6.0, "centre_eV": -7.34, "lower_mark_eV": -8.1, "upper_mark_eV": -6.5}, "Pd 4d": {"electrons_per_atom": 8.8, "centre_eV": -1.83, "lower_mark_eV": -5.8, "upper_mark_eV": -0.2}, "N 2p": {"electrons_per_atom": 3.2, "centre_eV": -4.9, "lower_mark_eV": -8.1, "upper_mark_eV": -0.7}}, "shares_within_0.3_eV_of_the_valence_band_top_percent": {"N 2p": 66, "Pd 4d": 33, "the rest": 2}, "shares_within_0.3_eV_of_the_conduction_band_bottom_percent": {"N 2p": 53, "Pd 4d": 34, "the rest": 12}, "shares_of_the_highest_filled_state_percent": {"N 2p": 66, "Pd 4d": 33, "the rest": 1}, "shares_of_the_lowest_empty_state_percent": {"N 2p": 53, "Pd 4d": 34, "the rest": 13}}, "structure": {"cell": {"a": 7.158, "b": 7.331, "c": 11, "beta": 104.83}, "sites": [["Cs", "4e", 0.2901, 0.161, 0.3184], ["Pd", "2a", 0, 0, 0], ["N", "4e", 0.1336, 0.5731, 0.3649], ["N", "4e", 0.1585, 0.6794, 0.6265], ["N", "4e", 0.1928, 0.6685, 0.0993], ["N", "4e", 0.2343, 0.5198, 0.0825], ["N", "4e", 0.2935, 0.6348, 0.3887], ["N", "4e", 0.4471, 0.6945, 0.4025]], "relaxed_in": "r²SCAN", "starting_structure": "a calculated one from the Open Quantum Materials Database"}, "ground_state": {"method": "r²SCAN", "program": "our DFT code", "energy_above_hull_meV_per_atom": 285, "magnetic_order": "none"}, "notes_on_the_results": {"notes": ["Cs 5p nowhere holds most of the states, so it has no band of its own."]}, "run_times": {"this_property": ["Our DFT code, r²SCAN single point with density of states (30 atoms, 48 k-points, 384-point k-mesh for the density of states): 68 s on 16 vCPUs (AMD EPYC)."]}}